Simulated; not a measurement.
{"formula": "Cs2ZnGe3Se8", "space_group": "P2_12_12_1", "property": "relaxed structure and ground state", "method": {"name": "AM05", "program": "VASP 6.6.1", "in_general": "The crystal is relaxed with density functional theory in VASP, a plane-wave PAW code, using AM05, a GGA functional, with spin. DFT starts from a learned potential's guess (PET-MAD or PET-OMat) where that lies near the starting structure, and from the starting structure too where the guess goes far. A few collinear magnetic orders are tried wherever a moment survives, and the relaxation keeps the starting symmetry unless such an order lowers it. All this is at 0 K, for perfectly ordered crystals, without zero-point energy, spin–orbit coupling, a Hubbard U or long-range dispersion forces. VASP gives the energies, forces and stresses, and our own optimiser moves the atoms and the cell, with the stress corrected for the finite cutoff."}, "values": {"volume_Å3_per_atom": 33.3, "density_g_per_cm3": 4.21, "formation_energy_eV_per_atom": -0.648, "band_gap_eV": 1.46, "least_direct_gap_eV": 1.46, "magnetic_order": "none"}, "structure": {"cell": {"a": 7.613, "b": 13.783, "c": 17.772}, "sites": [["Cs", "4a", 0.232, 0.2132, 0.3493], ["Cs", "4a", 0.2491, 0.1276, 0.943], ["Zn", "4a", 0.0095, 0.9923, 0.6477], ["Ge", "4a", 0.01, 0.5268, 0.3488], ["Ge", "4a", 0.2282, 0.5469, 0.6838], ["Ge", "4a", 0.2416, 0.5451, 0.0208], ["Se", "4a", 0.0055, 0.9169, 0.0449], ["Se", "4a", 0.0043, 0.9199, 0.259], ["Se", "4a", 0.0162, 0.1058, 0.7547], ["Se", "4a", 0.0186, 0.0953, 0.5336], ["Se", "4a", 0.2199, 0.3813, 0.6419], ["Se", "4a", 0.242, 0.1235, 0.1504], ["Se", "4a", 0.2375, 0.3782, 0.8482], ["Se", "4a", 0.2458, 0.3788, 0.0616]], "relaxed_in": "AM05", "starting_structure": "a measured one from the Crystallography Open Database", "before_relaxation": {"space_group": "P2_12_12_1", "cell": {"a": 7.576, "b": 12.619, "c": 17.654}, "sites": [["Cs", "4a", 0.2452, 0.1851, 0.3484], ["Cs", "4a", 0.2486, 0.1255, 0.9464], ["Zn", "4a", 0.0125, 0.9973, 0.6516], ["Ge", "4a", 0.0114, 0.5195, 0.3476], ["Ge", "4a", 0.2362, 0.549, 0.679], ["Ge", "4a", 0.2377, 0.5607, 0.0168], ["Se", "4a", 0.003, 0.8973, 0.0482], ["Se", "4a", 0.0045, 0.9037, 0.2612], ["Se", "4a", 0.0162, 0.1115, 0.7648], ["Se", "4a", 0.0212, 0.1159, 0.5392], ["Se", "4a", 0.2362, 0.367, 0.6411], ["Se", "4a", 0.2372, 0.1281, 0.1502], ["Se", "4a", 0.2383, 0.3751, 0.8447], ["Se", "4a", 0.241, 0.379, 0.0536]]}}, "measured": ["Measured at an unlisted temperature: a = 7.576 Å, b = 12.619 Å and c = 17.654 Å (Morris et al., Chemistry of Materials, 2013; COD 4001807). The relaxed volume is 10.5% larger. In the measured cell, the relaxed fractional coordinates put the farthest atom 0.37 Å from its measured place. One Cs atom's nearest Cs in the measured crystal lies at 4.28 Å, and in the relaxed one those two lie 4.99 Å apart. Either the calculation or the measurement may be at fault, since published coordinates are often much less sure than the cell."], "notes_on_the_results": {"notes": ["Relaxed Cs₂ZnGe₃Se₈: space group P2_12_12_1, 56 atoms in the primitive cell, 33.30 Å³ per atom, 4.21 g/cm³", "Neighbours: Cs1 has 9 Se at 3.75 to 4.39 Å [1 more Se at 4.68 Å]. Cs2 has 9 Se at 3.69 to 4.05 Å. Zn has 4 Se (1 at 2.45, 1 at 2.46 and 2 at 2.48 Å) [ZnSe₄ tetrahedron, angles 100 to 114°]. Ge1, Ge2 and Ge3 have 4 Se at 2.30 to 2.43 Å [GeSe₄ tetrahedron, angles 97 to 117°]. Se1 has 2 Ge at 2.38 and 2.43 Å (102° apart) and 3 Cs (1 at 3.83, 1 at 3.89 and 1 at 4.39 Å). Se2 and Se5 have 2 Ge at 2.38 to 2.42 Å (83 to 100° apart) and 2 Cs at 3.83 to 4.11 Å. Se3 and Se6 have 1 Ge at 2.30 to 2.34 Å, 1 Zn at 2.46 to 2.48 Å (Ge–Se–Zn 97 to 105°) and 2 Cs at 3.69 to 3.80 Å. Se4 has 1 Ge at 2.31 Å, 1 Zn at 2.48 Å (Ge–Se–Zn 98°) and 3 Cs (1 at 3.89, 1 at 4.00 and 1 at 4.01 Å). Se7 has 1 Ge at 2.33 Å, 1 Zn at 2.45 Å (Ge–Se–Zn 106°) and 1 Cs at 3.84 Å. Se8 has 2 Ge at 2.40 and 2.41 Å (82° apart) and 3 Cs (1 at 3.78, 1 at 3.83 and 1 at 4.05 Å). The shortest Ge–Ge distance is 3.17 Å and Zn–Ge 3.58 Å.", "Formation energy: −0.648 eV per atom, from bcc Cs (space group Im-3m), hcp Zn (space group P6_3/mmc), Ge (space group Fd-3m) and trigonal Se (space group P3_121).", "Magnetism: no moments survive from a start with parallel spins.", "Band gap (AM05): 1.46 eV, direct, at Γ."]}, "run_times": {"this_calculation": ["The learned potential PET-MAD, first guess at the structure, which DFT may not use (56 atoms): 11 s on 4 vCPUs (Intel Xeon).", "VASP, AM05 single point, 2 runs (56 atoms): 10 min (4 k-points, spin-polarised, light settings) and 15 min (12 k-points) on 32 vCPUs (AMD EPYC).", "The learned potential PET-OMat, finite-difference Hessian to precondition DFT's relaxation, 2 runs (56 atoms): 20 to 24 s each on 4 vCPUs (AMD EPYC).", "VASP, AM05 relaxation, 2 runs (56 atoms, 4 k-points): 61 min (6 steps) and 1.9 h (10 steps) on 32 vCPUs (AMD EPYC).", "VASP, AM05 single point with band energies (56 atoms, 6 k-points, bands at 41 k-points): 51 min on 32 vCPUs (AMD EPYC).", "Together these used 133 vCPU-hours."]}}